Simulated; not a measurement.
{"series": "Wet etching of SiH₂(OH)–Si(SiH₃)₂GeH₃, with 3 further water molecules", "what_changes": "the etchant", "about": "These values are gathered from the members' own records, and the series may have further members that aren't given here. A pair of members is compared in the methods that have both. The methods disagree on it if two put it in opposite orders, each by more than any stated margin, and it's otherwise too close to tell if one is within that margin. Signs are counted likewise. A percentage is null where the mean size is within the margin. Agreement between methods doesn't show that they're right.", "quantities": [{"quantity": "the free-energy barrier at 25 °C, in kJ/mol, as the largest rise from the separate reactants, their complex or an intermediate", "methods_and_checks": ["Each cluster is a free molecule, whose name gives the bond that breaks after a dash, or as atoms 1 and 2 of its SMILES, and one step's rate isn't a film's etch rate. The functionals' values are def2-TZVPD single points by PySCF 2.15.1, in SMD water unless another continuum is named, on B3LYP-D4's structures, which a learned potential proposed, and with B3LYP-D4's vibrations. Any CCSD(T) is Psi4 1.11's DLPNO, with MP2's correction to the basis limit and ωB97M-V's solvation. The separate reactants are the cluster alone, and the etchant with its waters, each at 1 mol/L but for water, which is pure. Every method's barrier is along the path whose top is the lowest found by ωB97M-V, though it may start from a minimum beside that path, and every method's highest free energy is on that same path, which needn't be the lowest by the other methods. These calculations missed their check against measurements. ωB97M-V's barriers are 13 kJ/mol (17%) off on average for molecules in water, and order 49 of 53 clearly different pairs rightly, but its differences are about as far off as the measured ones are large. Against films' etch rates it's 27 kJ/mol (30%) off for Si, Ge and their compounds, and 44 (54%) too low for metals' oxides. It orders only 24 of 35 clear pairs of films rightly, and wrongly makes nitride faster than silica in dilute HF, and Ge slower than Si in H₂O₂.", {"for": ["OH⁻"], "about": "Water's own path also runs in such a bath, so a barrier above water's doesn't mean that this etchant slows the step."}, {"for": ["H₂O₂, as an oxidant", "HO₂⁻, as an oxidant", "peracetic acid, as an oxidant"], "about": "In our oxidations by peroxides, ωB97M-V is on average 14 kJ/mol (about 12% of the barrier) above CCSD(T) at 100 highest saddles whose O–O is over 1.7 Å, by up to 49, but on average level with it at 292 shorter ones. So a barrier with a long O–O is probably too high, and its choice between two mechanisms with unlike O–O lengths is unreliable."}, {"for": ["H₂O₂, as an oxidant", "HO₂⁻, as an oxidant", "peracetic acid, as an oxidant"], "about": "The products' complex is the lowest oxidised form that was found, which may lie further steps beyond the last saddle."}], "members": [{"member": "water", "note": "Direct.", "ωB97M-V": 77.0, "PBE0-D3(BJ)": 72.0, "r²SCAN-D4": 67.8, "LC-ωPBE-D3(BJ)": 88.9, "ωB97M-V in C-PCM": 83.0}, {"member": "OH⁻", "note": "Associative.", "ωB97M-V": 55.4, "PBE0-D3(BJ)": 61.3, "r²SCAN-D4": 56.7, "LC-ωPBE-D3(BJ)": 58.7, "ωB97M-V in C-PCM": 49.3}, {"member": "HF", "note": "Associative.", "ωB97M-V": 53.6, "PBE0-D3(BJ)": 60.5, "r²SCAN-D4": 57.4, "LC-ωPBE-D3(BJ)": 78.6, "ωB97M-V in C-PCM": 66.1}, {"member": "F⁻", "note": "Associative. Its record lists a doubt.", "ωB97M-V": 33.5, "PBE0-D3(BJ)": 41.2, "r²SCAN-D4": 33.5, "LC-ωPBE-D3(BJ)": 48.5, "ωB97M-V in C-PCM": 31.7}, {"member": "H₂O₂, as an oxidant", "note": "Oxidation in several steps.", "ωB97M-V": 85.6, "PBE0-D3(BJ)": 72.5, "r²SCAN-D4": 61.1, "LC-ωPBE-D3(BJ)": 107.7, "ωB97M-V in C-PCM": 86.1}, {"member": "HO₂⁻, as an oxidant", "note": "Oxidation in several steps.", "ωB97M-V": 30.1, "PBE0-D3(BJ)": 35.7, "r²SCAN-D4": 30.0, "LC-ωPBE-D3(BJ)": 48.9, "ωB97M-V in C-PCM": 24.5}, {"member": "peracetic acid, as an oxidant", "note": "Oxidation in several steps.", "ωB97M-V": 79.4, "PBE0-D3(BJ)": 81.4, "LC-ωPBE-D3(BJ)": 96.6, "ωB97M-V in C-PCM": 100.5}]}, {"quantity": "the path's highest free energy above the separate reactants at 25 °C, in kJ/mol", "methods_and_checks": ["Each cluster is a free molecule, whose name gives the bond that breaks after a dash, or as atoms 1 and 2 of its SMILES, and one step's rate isn't a film's etch rate. The functionals' values are def2-TZVPD single points by PySCF 2.15.1, in SMD water unless another continuum is named, on B3LYP-D4's structures, which a learned potential proposed, and with B3LYP-D4's vibrations. Any CCSD(T) is Psi4 1.11's DLPNO, with MP2's correction to the basis limit and ωB97M-V's solvation. The separate reactants are the cluster alone, and the etchant with its waters, each at 1 mol/L but for water, which is pure. Every method's barrier is along the path whose top is the lowest found by ωB97M-V, though it may start from a minimum beside that path, and every method's highest free energy is on that same path, which needn't be the lowest by the other methods. These calculations missed their check against measurements. ωB97M-V's barriers are 13 kJ/mol (17%) off on average for molecules in water, and order 49 of 53 clearly different pairs rightly, but its differences are about as far off as the measured ones are large. Against films' etch rates it's 27 kJ/mol (30%) off for Si, Ge and their compounds, and 44 (54%) too low for metals' oxides. It orders only 24 of 35 clear pairs of films rightly, and wrongly makes nitride faster than silica in dilute HF, and Ge slower than Si in H₂O₂.", {"for": ["OH⁻"], "about": "Water's own path also runs in such a bath, so a barrier above water's doesn't mean that this etchant slows the step."}, {"for": ["H₂O₂, as an oxidant", "HO₂⁻, as an oxidant", "peracetic acid, as an oxidant"], "about": "In our oxidations by peroxides, ωB97M-V is on average 14 kJ/mol (about 12% of the barrier) above CCSD(T) at 100 highest saddles whose O–O is over 1.7 Å, by up to 49, but on average level with it at 292 shorter ones. So a barrier with a long O–O is probably too high, and its choice between two mechanisms with unlike O–O lengths is unreliable."}, {"for": ["H₂O₂, as an oxidant", "HO₂⁻, as an oxidant", "peracetic acid, as an oxidant"], "about": "The products' complex is the lowest oxidised form that was found, which may lie further steps beyond the last saddle."}], "members": [{"member": "water", "ωB97M-V": 77.0, "PBE0-D3(BJ)": 72.0, "r²SCAN-D4": 67.8, "LC-ωPBE-D3(BJ)": 88.9, "ωB97M-V in C-PCM": 83.0}, {"member": "OH⁻", "ωB97M-V": 42.1, "PBE0-D3(BJ)": 46.2, "r²SCAN-D4": 39.4, "LC-ωPBE-D3(BJ)": 49.3, "ωB97M-V in C-PCM": 36.1}, {"member": "HF", "ωB97M-V": 53.6, "PBE0-D3(BJ)": 60.5, "r²SCAN-D4": 57.4, "LC-ωPBE-D3(BJ)": 78.6, "ωB97M-V in C-PCM": 66.1}, {"member": "F⁻", "ωB97M-V": 33.5, "PBE0-D3(BJ)": 41.2, "r²SCAN-D4": 33.5, "LC-ωPBE-D3(BJ)": 48.5, "ωB97M-V in C-PCM": 31.7}, {"member": "H₂O₂, as an oxidant", "ωB97M-V": 85.6, "PBE0-D3(BJ)": 72.5, "r²SCAN-D4": 61.1, "LC-ωPBE-D3(BJ)": 107.7, "ωB97M-V in C-PCM": 86.1}, {"member": "HO₂⁻, as an oxidant", "ωB97M-V": 30.1, "PBE0-D3(BJ)": 35.7, "r²SCAN-D4": 28.6, "LC-ωPBE-D3(BJ)": 48.9, "ωB97M-V in C-PCM": 24.3}, {"member": "peracetic acid, as an oxidant", "ωB97M-V": 79.4, "PBE0-D3(BJ)": 81.4, "LC-ωPBE-D3(BJ)": 96.6, "ωB97M-V in C-PCM": 100.5}]}, {"quantity": "the free energy of the whole reaction with the neutral reagent, between separate molecules with no explicit water at 25 °C, in kJ/mol", "methods_and_checks": ["Each cluster is a free molecule, whose name gives the bond that breaks after a dash, or as atoms 1 and 2 of its SMILES, and one step's rate isn't a film's etch rate. The functionals' values are def2-TZVPD single points by PySCF 2.15.1, in SMD water unless another continuum is named, on B3LYP-D4's structures, which a learned potential proposed, and with B3LYP-D4's vibrations. Any CCSD(T) is Psi4 1.11's DLPNO, with MP2's correction to the basis limit and ωB97M-V's solvation. The separate reactants are the cluster alone, and the etchant with its waters, each at 1 mol/L but for water, which is pure.", "Against eight measured equilibria, ωB97M-V's net reactions are 28 kJ/mol (109%) too favourable for the four in which HF replaces a borate's OH, and 6 (47%) off on average for the rest.", {"for": ["HF"], "about": "Against the NBS tables (Wagman et al., J. Phys. Chem. Ref. Data 11, Suppl. 2, 1982), ωB97M-V in SMD hydrates a lone HF 14 kJ/mol (43%) too weakly, and a water 4 kJ/mol (16%) too strongly, which by itself makes the side with HF too high."}], "members": [{"member": "water", "ωB97M-V": -103.5, "PBE0-D3(BJ)": -81.2, "r²SCAN-D4": -95.7, "LC-ωPBE-D3(BJ)": -87.3, "CCSD(T)": -98.4, "ωB97M-V in C-PCM": -108.3}, {"member": "HF", "ωB97M-V": -137.3, "PBE0-D3(BJ)": -113.3, "r²SCAN-D4": -131.1, "LC-ωPBE-D3(BJ)": -120.1, "CCSD(T)": -132.6, "ωB97M-V in C-PCM": -139.6}, {"member": "H₂O₂, as an oxidant", "ωB97M-V": -498.9, "PBE0-D3(BJ)": -471.5, "r²SCAN-D4": -486.1, "LC-ωPBE-D3(BJ)": -487.0, "CCSD(T)": -506.7, "ωB97M-V in C-PCM": -501.4}, {"member": "peracetic acid, as an oxidant", "ωB97M-V": -502.3, "PBE0-D3(BJ)": -472.5, "r²SCAN-D4": -480.0, "LC-ωPBE-D3(BJ)": -491.4, "CCSD(T)": -507.3, "ωB97M-V in C-PCM": -502.8}], "agreement": {"margin": 4.0, "all methods": {"on_each_member's_sign": {"agree": 4, "disagree": 0}, "on_each_pair's_order": {"agree": 5, "disagree": 1}}, "PBE0-D3(BJ) against ωB97M-V": {"on_each_member's_sign": {"agree": 4, "disagree": 0}, "on_each_pair's_order": {"agree": 5, "disagree": 0, "too_close_to_tell": 1}, "mean_difference": 25.9, "mean_absolute_difference_as_percent_of_the_mean_size": 8.3, "mean_absolute_difference_in_changes_between_members_as_percent_of_their_mean_size": 1.7}, "r²SCAN-D4 against ωB97M-V": {"on_each_member's_sign": {"agree": 4, "disagree": 0}, "on_each_pair's_order": {"agree": 5, "disagree": 0, "too_close_to_tell": 1}, "mean_difference": 12.3, "mean_absolute_difference_as_percent_of_the_mean_size": 4.0, "mean_absolute_difference_in_changes_between_members_as_percent_of_their_mean_size": 3.4}, "LC-ωPBE-D3(BJ) against ωB97M-V": {"on_each_member's_sign": {"agree": 4, "disagree": 0}, "on_each_pair's_order": {"agree": 5, "disagree": 0, "too_close_to_tell": 1}, "mean_difference": 14.1, "mean_absolute_difference_as_percent_of_the_mean_size": 4.5, "mean_absolute_difference_in_changes_between_members_as_percent_of_their_mean_size": 1.5}, "CCSD(T) against ωB97M-V": {"on_each_member's_sign": {"agree": 4, "disagree": 0}, "on_each_pair's_order": {"agree": 5, "disagree": 0, "too_close_to_tell": 1}, "mean_difference": -0.75, "mean_absolute_difference_as_percent_of_the_mean_size": 1.8, "mean_absolute_difference_in_changes_between_members_as_percent_of_their_mean_size": 3.1}, "ωB97M-V in C-PCM against ωB97M-V": {"on_each_member's_sign": {"agree": 4, "disagree": 0}, "on_each_pair's_order": {"agree": 5, "disagree": 0, "too_close_to_tell": 1}, "mean_difference": -2.52, "mean_absolute_difference_as_percent_of_the_mean_size": 0.8, "mean_absolute_difference_in_changes_between_members_as_percent_of_their_mean_size": 0.8}}}]}